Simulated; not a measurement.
{"formula": "Cs2SbBr5", "space_group": "I4mm", "property": "Mössbauer parameters", "of": {"nucleus": "121Sb"}, "method": {"name": "r²SCAN+rVV10", "program": "dft", "known_error": "In our tests its isomer shifts missed 16 measured ones by 0.5 mm/s on average, and its quadrupole couplings missed 83 measured ones of various elements, three of them Sb's, by 10% in the median."}, "notes": ["The parameters are for atoms at rest. Velocities are for the γ ray of 37.13 keV. The coupling is eQVzz, for the ground level's tabulated quadrupole moment Q of −543 mb (Stone, IAEA, INDC(NDS)-0833, 2021).", "The isomer shift is against InSb, from the density at the nucleus by a straight line that is fitted to the measured shifts of 16 sites. In our tests that line put InSb itself at +0.47 mm/s, and not at zero. How well it ranks similar crystals hasn't been tested.", "Spin–orbit coupling is left out, which can move the gradients at and beside Sb. In our tests it moved some heavy elements' by next to nothing, and Bi's in Bi₂Se₃ by over half.", "The remaining notes are on the crystal's structure and ground state.", "The gap of a halide in r²SCAN+rVV10 is typically 25 to 35% too narrow, by our tests."], "values": {"sites": {"Sb": {"isomer_shift_mm_per_s": -6.95, "quadrupole_coupling_mm_per_s": 6.13, "Vzz_1e21_V_per_m2": -14.0, "asymmetry": 0, "Vzz_axis": "along c (towards a neighbouring Br)"}}}, "structure": {"cell": {"a": 8.024, "c": 9.721}, "sites": [["Cs", "4b", 0, 0.5, 0], ["Sb", "2a", 0, 0, 0.2574], ["Br", "2a", 0, 0, 0.9972], ["Br", "8c", 0.2459, 0.2459, 0.2488]], "relaxed_in": "r²SCAN+rVV10", "starting_structure": "a calculated one from the Alexandria database"}, "ground_state": {"method": "r²SCAN+rVV10", "program": "dft", "energy_above_hull_meV_per_atom": 27, "magnetic_order": "none"}, "notes_on_the_results": {"notes": ["By Löwdin's projections, Sb's valence shell holds 1.88 s and 2.23 p electrons, of which the p orbital along the axis of Vzz holds 0.79 electrons, and the two across it 0.72 each on average. These counts move charge from anions to cations, so they compare only between sites with like neighbours, and to about 0.03 electron. In our tests an imbalance of under 0.2 electron followed the gradient poorly. In a few test crystals an s electron was worth about −19 mm/s of shift, and a p electron +1."]}, "run_times": {"this_property": ["r²SCAN+rVV10 single point with electric field gradients (8 atoms, 5×5×5 k-mesh): 34 s on 4 vCPUs (Intel Xeon).", "r²SCAN+rVV10 single point (8 atoms, 5×5×5 k-mesh): 34 s on 4 vCPUs (Intel Xeon).", "Together these used 4.5 vCPU-minutes."]}}